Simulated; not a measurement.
{"formula": "Mo2N", "space_group": "Pbcn", "property": "plasma frequency and Fermi velocity", "method": {"name": "r²SCAN", "program": "The DFT code and BoltzTraP2 26.3.1", "known_error": "In our tests on 28 metals, its plasma frequencies missed the measured ones by 13% in the median and were mostly too high, most of all in the magnets Fe and FeSn, at 1.7 and 2.6 times the measured."}, "notes": ["BoltzTraP2 interpolated the bands from 1600 irreducible k-points. The sums over the Fermi surface are at 300 K, without spin–orbit coupling. The plasma frequency is Drude's, unscreened. All electrons are taken to have one mean free path λ, which isn't calculated. Correlations that make electrons heavier are left out."], "caution": "The crystal's structure or ground state is in some doubt; see the notes after the results.", "values": {"plasma_frequency_eV": 3.44, "rms_fermi_velocity_1e5_m_per_s": 3.0, "resistivity_times_mean_free_path_1e-16_ohm_m2": 14.0, "lowest_plasma_frequency_eV": 2.99, "highest_plasma_frequency_eV": 3.66, "resistivity_times_mean_free_path_along_best_axis_1e-16_ohm_m2": 12.2, "resistivity_times_mean_free_path_along_worst_axis_1e-16_ohm_m2": 17.3}, "structure": {"cell": {"a": 4.871, "b": 5.965, "c": 5.027}, "sites": [["Mo", "8d", 0.2459, 0.1358, 0.0951], ["N", "4c", 0, 0.3819, 0.25]], "relaxed_in": "r²SCAN", "starting_structure": "a calculated one from the Alexandria database"}, "ground_state": {"method": "r²SCAN", "program": "dft", "energy_above_hull_meV_per_atom": 45, "magnetic_order": "none"}, "notes_on_the_results": {"notes": ["The plasma frequency is 3.66 eV along b, 3.62 along c and 2.99 along a, with a root mean square of 3.44.", "The resistivity times λ is 12.2 × 10⁻¹⁶ Ω m² along b, 13.3 along c and 17.3 along a, with a harmonic mean of 14.0.", "The remaining notes are on the crystal's structure and ground state.", "Another structure of this formula, one built by analogy with a form of Tc₂N, in space group P6_3/mmc, lies 26 meV per atom below the crystal."]}, "run_times": {"this_property": ["r²SCAN single point with band energies, 7 runs (12 atoms, 300 k-points): from 6 s (bands at 96 k-points) to 28 s (bands at 1,600 k-points) on 16 vCPUs (AMD EPYC), summing to 83 s.", "BoltzTraP2, band interpolation and Boltzmann transport, 4 runs (12 atoms, 8 bands): from 4 s (96 irreducible k-points) to 14 s (1,600 irreducible k-points) on 4 vCPUs (Intel Xeon), summing to 27 s.", "Together these used 24 vCPU-minutes."]}}